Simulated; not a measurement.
{"formula": "ScInSn2Cl8", "space_group": "P-1", "property": "relaxed structure and formation energy", "method": {"name": "r²SCAN+rVV10", "program": "dft"}, "notes": ["The values with spin–orbit coupling rest on a further run, with no atom moved. All the others leave it out.", "The hull is built from a list of measured and predicted phases of these elements, in the same method. Most of those were relaxed by a learned potential and then loosely by DFT, which in a few left the potential's cell as it was.", "In our tests the cohesive energies of 22 transition metals missed by 0.4 eV per atom on average, and a compound carries its elements' errors in proportion.", "A label such as Cl1 counts that element's sites, in the structure's order.", "Our list of phases has no other structure of this formula, so none was compared.", "The gap of a halide in r²SCAN+rVV10 is typically 25 to 35% too narrow, by our tests."], "caution": "Some of these results are doubtful; see the notes after them.", "structure": {"cell": {"a": 5.988, "b": 6.919, "c": 8.119, "alpha": 92.72, "beta": 105.31, "gamma": 93.51}, "sites": [["Sc", "1a", 0, 0, 0], ["In", "1b", 0, 0, 0.5], ["Sn", "2i", 0.5308, 0.5761, 0.7652], ["Cl", "2i", 0.2091, 0.218, 0.8526], ["Cl", "2i", 0.1543, 0.7156, 0.8824], ["Cl", "2i", 0.3469, 0.0521, 0.2633], ["Cl", "2i", 0.2477, 0.5977, 0.47]], "relaxed_in": "r²SCAN+rVV10", "before_relaxation": {"source": "a calculated one from the Alexandria database", "space_group": "P-1", "cell": {"a": 6.328, "b": 6.876, "c": 8.777, "alpha": 95, "beta": 90.31, "gamma": 92.71}, "sites": [["Sc", "1a", 0, 0, 0], ["In", "1b", 0, 0, 0.5], ["Sn", "2i", 0.4914, 0.5288, 0.7566], ["Cl", "2i", 0.2109, 0.1676, 0.8085], ["Cl", "2i", 0.2196, 0.6996, 0.961], ["Cl", "2i", 0.2531, 0.1297, 0.2151], ["Cl", "2i", 0.2777, 0.6365, 0.5325]]}}, "values": {"formation_energy_eV_per_atom": -1.583, "energy_above_hull_meV_per_atom": 46, "cohesive_energy_eV_per_atom": 3.61, "band_gap_eV": 2.68, "gap_is_direct": false, "least_direct_gap_eV": 2.81, "density_g_per_cm3": 3.5, "volume_Å3_per_atom": 26.93, "magnetic_order": "none", "formation_energy_with_spin_orbit_eV_per_atom": -1.576, "band_gap_with_spin_orbit_eV": 2.66, "least_direct_gap_with_spin_orbit_eV": 2.79, "dimensions_of_bonding": 3, "is_polar": false, "nearest_neighbours_Å": {"Sc–Cl": 2.45, "Sn–Cl": 2.56, "In–Cl": 3.08}, "neighbours": {"Sc": "6 Cl (2 at 2.45, 2 at 2.48 and 2 at 2.55 Å) [ScCl₆ octahedron, angles 87 to 93°]", "In": "8 Cl (6 at 3.08 to 3.26 and 2 at 3.69 Å) [2 more Cl at 3.92 Å]", "Sn": "6 Cl (4 at 2.56 to 2.87 and 2 at 3.26 to 3.29 Å) [2 more Cl at 3.66 to 3.74 Å]", "Cl1": "1 Sc at 2.45 Å, 1 In at 3.08 Å and 2 Sn at 3.26 and 3.29 Å", "Cl2": "1 Sc at 2.48 Å, 1 Sn at 2.87 Å (Sc–Cl–Sn 146°) and 1 In at 3.69 Å", "Cl3": "1 Sc at 2.55 Å, 1 Sn at 2.67 Å (Sc–Cl–Sn 99°) and 1 In at 3.20 Å", "Cl4": "2 Sn at 2.56 and 2.86 Å (105° apart) and 1 In at 3.26 Å"}, "shortest_distances_of_other_pairs_Å": {"Sc–Sn": 3.97}, "lowest_mixture_of_other_formulas": [{"formula": "InCl3", "space_group": "C2/m", "share_of_atoms": 0.333, "formation_energy_eV_per_atom": -1.461, "structure_is_by_analogy": true}, {"formula": "ScCl3", "space_group": "R-3", "share_of_atoms": 0.333, "formation_energy_eV_per_atom": -2.51, "structure_is_from": "the Materials Project"}, {"formula": "SnCl2", "space_group": "Pnma", "share_of_atoms": 0.25, "formation_energy_eV_per_atom": -1.218, "structure_is_from": "the Materials Project"}, {"formula": "Sn", "share_of_atoms": 0.083}], "energy_above_that_mixture_meV_per_atom": 46}, "notes_on_the_results": {"notes": ["DFT reaches this structure both by itself and after a learned potential has taken the relaxation's first steps. No distortion of lower symmetry was looked for, except any that an order of spins or orbitals brings, so the crystal may be unstable against one.", "The crystal's relaxation moved far from the starting structure.", "Through its 6 Cl, Sc shares faces with 2 In, edges with 2 Sn, and corners with 4 Sn. Through its 8 Cl, In shares faces with 2 Sc, edges with 2 Sn, and corners with 8 Sn. Through its 6 Cl, Sn shares edges with 1 Sc, 1 In and 2 Sn, and corners with 2 Sc and 4 In.", "The formation energy is relative to hcp Sc (ferromagnetic in r²SCAN+rVV10, unlike the real metal; the moments lower that metal by about 40 meV per Sc atom), fcc In, grey Sn and Cl₂ molecules.", "No moments survive from a start with parallel spins.", "The band gap is indirect, from the zone-boundary point k = (0, 0.5, −0.5) to the zone-boundary point k = (−0.5, 0.5, 0.5). The least direct gap lies at the zone-boundary point k = (0, 0.5, −0.5). Here k is in the reciprocal axes of the conventional cell."], "on_the_method": {"known_error": "On compounds with a large volume per atom in our tests, it missed measured formation enthalpies by 0.06 eV per atom and volumes by 1.7% on average. Its competing phases and elements may have used any of our builds. Put on one zero, their energies agreed within 0.13 meV per atom in nine of ten, but about one magnetic run in fifty ended in another state."}}, "run_times": {"relaxation_and_ground_state": ["The learned potential PET-MAD, first guess at the structure, which DFT may not use (12 atoms): 20 s on 4 vCPUs (AMD EPYC).", "r²SCAN+rVV10 single point, 2 runs (12 atoms, spin-polarised): 9 s (30 k-points) and 18 s (32 k-points) on 16 vCPUs (Intel Xeon).", "r²SCAN+rVV10 single point (12 atoms, 24 k-points): 9 s on 4 vCPUs (Intel Xeon).", "r²SCAN+rVV10 relaxation, 4 runs (12 atoms): from 9 s (24 k-points, 5 steps) to 28 s (32 k-points, 10 steps) on 16 vCPUs (Intel Xeon), summing to 70 s.", "r²SCAN+rVV10 single point with band energies, 3 runs (12 atoms, 36 k-points): from 4 s (bands at 45 k-points) to 13 s (bands at 141 k-points) on 16 vCPUs, summing to 29 s.", "r²SCAN+rVV10+SOC single point with band energies (12 atoms, 24 k-points, bands at 13 k-points): 16 s on 16 vCPUs (Intel Xeon).", "Together these used 40 vCPU-minutes."]}}